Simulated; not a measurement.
{"material": "amorphous SiTiO₄ on 3C-SiC", "family": "amorphous insulators on silicon, germanium and other cubic channels", "design": {"channel": "3C-SiC", "host": "Si", "guest": "Ti", "share": 0.5, "nitrogen": 0}, "what": "one periodic stack of amorphous SiTiO₄ and 3C-SiC(001), with two interfaces", "formula": "Ti15C60O80Si85", "method": "A stack is periodic, with two abrupt interfaces on 3C-SiC(001), and has no native oxide, interlayer, hydrogen or fixed charge. Both of the channel's faces end in Si. The insulator has just enough extra anions to take the electrons of the faces' cut bonds. The insulator was melted and quenched between the faces by the learned potential PET-MAD, with every mass set to 25 u, under restraints that keep the channel whole, its back bonds free of anions, the anions apart and the film unpolarised. Then r²SCAN relaxed it for up to about eight steps at one k-point, with the channel's inner planes held, and lined up the two sides by the potentials at their atoms. The insulator's edges are medians over 6 cells of the glass alone, which PET-MAD quenched and r²SCAN relaxed. They are from PBE0 with 1/ε∞ of exact exchange, in one snapshot of PET-MAD's zero-point and 300 K vibrations. The channel's edges are HSE06's at r²SCAN's lattice, with the valence edge raised as spin–orbit coupling raises r²SCAN's. The code is our DFT code, but for the channel's lattice and spin–orbit shift and the glass's ε∞, which are VASP's.", "check_against_measurements": {"summary": "This method failed its check, against internal photoemission from one group on 12 channels and photoemission from seven groups on silicon. Between channels, a change in the insulator's conduction edge over the channel's valence edge was 0.68 eV off (root mean square), where 0.5 was allowed and predicting no change gives 0.70. A change of insulator was 0.69 eV off for electrons, against 0.64, and 0.87 for holes, against 0.92. Without silica, both were about twice as far off as predicting no change. Against internal photoemission, the conduction edges of insulators other than silica lay 0.5 eV too low on silicon, on average, and 0.5 eV too high on germanium. Barriers for holes were 0.7 eV too high on average, and Al₂O₃'s and HfO₂'s on silicon 0.9 to 2.3 eV too high. Nine of the alloy channels weren't compared, SiGe among them. The channel's gap, which the barrier for electrons subtracts, is unchecked, as are the density, the permittivity and the bonds.", "properties": {}}, "caveats": ["The potential feels no long-range field, and it sets where the ions near the interface end up, and so the interface's dipole. Melting eight pairs again in r²SCAN moved their mean barriers by up to 0.7 eV, and the standard errors leave that out.", "A stack has a gap if r²SCAN gives it over 0.3 eV at its one k-point. The others are averaged in, and the mean is unsound if they are the majority.", "By our own rule, a cell is partly crystallised if its cations' strongest Bragg peak is over half a perfect crystal's. Glassy ones have 0.15 to 0.4 of it, and some lie between.", "The hybrid's gaps of these glasses can miss those of real films by about 2 eV either way. Silica's is 9.9 eV against a measured 8.9 (Afanas'ev and Stesmans, 2000)."], "against_photoemission": "This very pair wasn't compared. In the check's SiO₂ on 3C-SiC, the insulator's conduction edge over the channel's valence edge is within 0.1 eV of one group's measured value, and the barrier for holes is 1.09 eV above what follows from that group's gap of the insulator. This design may miss by another amount.", "this_stack": {"electron_barrier_ev": 1.912, "hole_barrier_ev": 2.445, "r2scan_gap_at_one_k_point_ev": 2.605}, "mean_of_all_stacks": {"electron_barrier_ev": 1.891, "hole_barrier_ev": 2.466, "percent_with_a_gap": 100.0}, "partly_crystallised": false, "strongest_bragg_peak_of_the_cations": 0.337, "mean_atom_of_the_channel_faces": {"bonds_to_insulator_anions": 2.05, "bonds_to_insulator_cations": 0.0, "bonds_along_the_face": 0.0, "share_with_under_four_bonds": 0.0}, "largest_force_left_ev_angstrom": 0.227, "quench_ps": 13.8, "structure_from_learned_potential": {"lattice_angstrom": [[8.708, 4.354, 0.0], [-4.354, 8.708, 0.0], [0.0, 0.0, 32.65]], "sites_fractional": [["Si", 0.9754, 0.9811, 0.4002], ["Si", 0.3229, 0.1213, 0.4026], ["Si", 0.2105, 0.4058, 0.3974], ["Si", 0.4959, 0.5006, 0.3966], ["Si", 0.4221, 0.8072, 0.3999], ["Si", 0.6967, 0.8995, 0.3941], ["Si", 0.6079, 0.2015, 0.3959], ["Si", 0.9133, 0.3035, 0.4144], ["Si", 0.775, 0.5927, 0.395], ["Si", 0.0669, 0.6846, 0.4047], ["C", 0.2572, 0.2532, 0.3658], ["C", 0.3474, 0.955, 0.3702], ["C", 0.448, 0.6542, 0.3655], ["C", 0.5519, 0.3516, 0.3649], ["C", 0.6515, 0.0519, 0.3634], ["C", 0.7435, 0.747, 0.3631], ["C", 0.8496, 0.4435, 0.3688], ["C", 0.9544, 0.1488, 0.3711], ["C", 0.0435, 0.8386, 0.3685], ["C", 0.1476, 0.5562, 0.3678], ["Si", 0.1007, 0.1987, 0.3353], ["Si", 0.1975, 0.8988, 0.3356], ["Si", 0.2964, 0.6043, 0.3336], ["Si", 0.4023, 0.3009, 0.332], ["Si", 0.498, 0.0015, 0.3328], ["Si", 0.5957, 0.6989, 0.3312], ["Si", 0.704, 0.3986, 0.3332], ["Si", 0.8062, 0.1032, 0.3337], ["Si", 0.8977, 0.7961, 0.3323], ["Si", 0.9974, 0.4979, 0.3344], ["C", 0.15, 0.05, 0.3001], ["C", 0.45, 0.15, 0.3001], ["C", 0.35, 0.45, 0.3001], ["C", 0.65, 0.55, 0.3001], ["C", 0.55, 0.85, 0.3001], ["C", 0.85, 0.95, 0.3001], ["C", 0.75, 0.25, 0.3001], ["C", 0.05, 0.35, 0.3001], ["C", 0.95, 0.65, 0.3001], ["C", 0.25, 0.75, 0.3001], ["Si", 0.0, 0.0, 0.2667], ["Si", 0.3, 0.1, 0.2667], ["Si", 0.2, 0.4, 0.2667], ["Si", 0.5, 0.5, 0.2667], ["Si", 0.4, 0.8, 0.2667], ["Si", 0.7, 0.9, 0.2667], ["Si", 0.6, 0.2, 0.2667], ["Si", 0.9, 0.3, 0.2667], ["Si", 0.8, 0.6, 0.2667], ["Si", 0.1, 0.7, 0.2667], ["C", 0.25, 0.25, 0.2334], ["C", 0.35, 0.95, 0.2334], ["C", 0.45, 0.65, 0.2334], ["C", 0.55, 0.35, 0.2334], ["C", 0.65, 0.05, 0.2334], ["C", 0.75, 0.75, 0.2334], ["C", 0.85, 0.45, 0.2334], ["C", 0.95, 0.15, 0.2334], ["C", 0.05, 0.85, 0.2334], ["C", 0.15, 0.55, 0.2334], ["Si", 0.1, 0.2, 0.2], ["Si", 0.2, 0.9, 0.2], ["Si", 0.3, 0.6, 0.2], ["Si", 0.4, 0.3, 0.2], ["Si", 0.5, 1.0, 0.2], ["Si", 0.6, 0.7, 0.2], ["Si", 0.7, 0.4, 0.2], ["Si", 0.8, 0.1, 0.2], ["Si", 0.9, 0.8, 0.2], ["Si", 1.0, 0.5, 0.2], ["C", 0.15, 0.05, 0.1667], ["C", 0.45, 0.15, 0.1667], ["C", 0.35, 0.45, 0.1667], ["C", 0.65, 0.55, 0.1667], ["C", 0.55, 0.85, 0.1667], ["C", 0.85, 0.95, 0.1667], ["C", 0.75, 0.25, 0.1667], ["C", 0.05, 0.35, 0.1667], ["C", 0.95, 0.65, 0.1667], ["C", 0.25, 0.75, 0.1667], ["Si", 0.0, 0.0, 0.1334], ["Si", 0.3, 0.1, 0.1334], ["Si", 0.2, 0.4, 0.1334], ["Si", 0.5, 0.5, 0.1334], ["Si", 0.4, 0.8, 0.1334], ["Si", 0.7, 0.9, 0.1334], ["Si", 0.6, 0.2, 0.1334], ["Si", 0.9, 0.3, 0.1334], ["Si", 0.8, 0.6, 0.1334], ["Si", 0.1, 0.7, 0.1334], ["C", 0.25, 0.25, 0.1], ["C", 0.35, 0.95, 0.1], ["C", 0.45, 0.65, 0.1], ["C", 0.55, 0.35, 0.1], ["C", 0.65, 0.05, 0.1], ["C", 0.75, 0.75, 0.1], ["C", 0.85, 0.45, 0.1], ["C", 0.95, 0.15, 0.1], ["C", 0.05, 0.85, 0.1], ["C", 0.15, 0.55, 0.1], ["Si", 0.0982, 0.2015, 0.0671], ["Si", 0.2041, 0.9013, 0.066], ["Si", 0.3012, 0.6017, 0.067], ["Si", 0.3982, 0.2988, 0.0668], ["Si", 0.4948, 0.9999, 0.0657], ["Si", 0.5987, 0.7016, 0.0678], ["Si", 0.7039, 0.4013, 0.066], ["Si", 0.8008, 0.1029, 0.067], ["Si", 0.8984, 0.8002, 0.0674], ["Si", 0.9947, 0.4992, 0.0656], ["C", 0.1494, 0.0525, 0.0344], ["C", 0.4419, 0.1486, 0.0307], ["C", 0.3497, 0.4505, 0.0349], ["C", 0.6492, 0.5536, 0.0348], ["C", 0.5477, 0.8496, 0.0333], ["C", 0.8491, 0.9517, 0.0355], ["C", 0.7544, 0.2519, 0.0309], ["C", 0.0451, 0.3498, 0.0317], ["C", 0.9434, 0.65, 0.0318], ["C", 0.2559, 0.7517, 0.0312], ["Si", 0.0026, 0.9873, 0.0033], ["Si", 0.2771, 0.1264, 0.9971], ["Si", 0.1968, 0.4138, 0.0024], ["Si", 0.5044, 0.4877, 0.0027], ["Si", 0.4177, 0.7738, 0.9967], ["Si", 0.6959, 0.9167, 0.0029], ["Si", 0.5981, 0.2009, 0.0011], ["Si", 0.9122, 0.2727, 0.9945], ["Si", 0.7791, 0.6325, 0.9995], ["Si", 0.0989, 0.7005, 0.0019], ["O", 0.1129, 0.0347, 0.6611], ["O", 0.0385, 0.7274, 0.8412], ["O", 0.9427, 0.9453, 0.797], ["Ti", 0.9156, 0.5777, 0.4828], ["O", 0.4123, 0.761, 0.7806], ["O", 0.6625, 0.8067, 0.5571], ["O", 0.3389, 0.7622, 0.4397], ["O", 0.426, 0.8615, 0.9545], ["O", 0.8605, 0.0453, 0.59], ["O", 0.3628, 0.5553, 0.7191], ["O", 0.2733, 0.0253, 0.7352], ["Ti", 0.4385, 0.4067, 0.6929], ["O", 0.0474, 0.8423, 0.5915], ["O", 0.4726, 0.6531, 0.5165], ["Ti", 0.2609, 0.5977, 0.763], ["O", 0.1992, 0.9992, 0.8247], ["Si", 0.9954, 0.3977, 0.7283], ["Si", 0.327, 0.4179, 0.8496], ["O", 0.4745, 0.1539, 0.4217], ["O", 0.6701, 0.6741, 0.7391], ["O", 0.3908, 0.0712, 0.517], ["O", 0.8574, 0.4011, 0.7558], ["Si", 0.0132, 0.7934, 0.7965], ["O", 0.2346, 0.1511, 0.444], ["Ti", 0.7018, 0.3075, 0.7652], ["Ti", 0.8677, 0.2407, 0.5873], ["O", 0.992, 0.5794, 0.6176], ["O", 0.964, 0.5821, 0.9111], ["O", 0.9071, 0.6982, 0.7708], ["Ti", 0.0867, 0.6692, 0.5786], ["O", 0.3231, 0.4852, 0.8037], ["O", 0.7395, 0.2401, 0.4246], ["Ti", 0.7751, 0.2298, 0.4889], ["O", 0.6776, 0.8887, 0.798], ["O", 0.0577, 0.2433, 0.727], ["Ti", 0.3786, 0.504, 0.5492], ["O", 0.2937, 0.2537, 0.8493], ["O", 0.6441, 0.3542, 0.8153], ["O", 0.8277, 0.941, 0.4212], ["Ti", 0.0727, 0.029, 0.6082], ["O", 0.245, 0.8339, 0.5221], ["Si", 0.0953, 0.0982, 0.466], ["O", 0.7324, 0.3372, 0.6132], ["Ti", 0.7221, 0.9845, 0.5549], ["O", 0.905, 0.6974, 0.6893], ["O", 0.7376, 0.58, 0.6424], ["O", 0.6489, 0.0574, 0.9775], ["Si", 0.642, 0.4746, 0.6173], ["O", 0.1096, 0.6649, 0.4539], ["O", 0.108, 0.5045, 0.7467], ["O", 0.9076, 0.3449, 0.9494], ["O", 0.4757, 0.4399, 0.8712], ["O", 0.2106, 0.8035, 0.9092], ["Si", 0.2542, 0.997, 0.5347], ["O", 0.8545, 0.2959, 0.5347], ["O", 0.7443, 0.782, 0.9776], ["Ti", 0.5957, 0.7277, 0.7886], ["O", 0.0742, 0.3697, 0.4221], ["O", 0.4093, 0.3178, 0.5556], ["O", 0.0463, 0.8436, 0.979], ["O", 0.6354, 0.5515, 0.4212], ["O", 0.5494, 0.3454, 0.9778], ["Si", 0.3097, 0.927, 0.9244], ["Si", 0.8459, 0.4745, 0.9237], ["Si", 0.8964, 0.5709, 0.6575], ["O", 0.5919, 0.2555, 0.4993], ["O", 0.0739, 0.9577, 0.4401], ["O", 0.9557, 0.1841, 0.4569], ["O", 0.7468, 0.4378, 0.8859], ["O", 0.8083, 0.9064, 0.7283], ["O", 0.9564, 0.1202, 0.9769], ["O", 0.2163, 0.5084, 0.8754], ["Si", 0.6272, 0.6627, 0.5356], ["O", 0.633, 0.6163, 0.8319], ["Si", 0.4912, 0.1919, 0.5346], ["O", 0.0102, 0.6086, 0.5298], ["Si", 0.7969, 0.9755, 0.7739], ["O", 0.9452, 0.4348, 0.6818], ["O", 0.748, 0.6279, 0.5032], ["Ti", 0.1883, 0.1435, 0.7012], ["O", 0.599, 0.5412, 0.5716], ["O", 0.7711, 0.0444, 0.5055], ["O", 0.5659, 0.8562, 0.4214], ["O", 0.1195, 0.0716, 0.5138], ["Si", 0.6275, 0.4639, 0.8519], ["Si", 0.8214, 0.74, 0.7297], ["O", 0.4576, 0.6226, 0.977], ["O", 0.4337, 0.0515, 0.8078], ["Ti", 0.1128, 0.6578, 0.8867], ["O", 0.8649, 0.4135, 0.4608], ["O", 0.2449, 0.0353, 0.9568], ["O", 0.1619, 0.7804, 0.773], ["O", 0.3698, 0.0205, 0.8877], ["O", 0.0379, 0.2256, 0.6036], ["O", 0.1495, 0.5571, 0.9777], ["O", 0.757, 0.1326, 0.7693], ["O", 0.5004, 0.4518, 0.6414], ["O", 0.5741, 0.3421, 0.7251], ["O", 0.2644, 0.593, 0.583], ["Ti", 0.2752, 0.6908, 0.4867], ["Ti", 0.3081, 0.9338, 0.7816], ["O", 0.2435, 0.2787, 0.9766], ["O", 0.3549, 0.454, 0.4213], ["O", 0.9018, 0.6528, 0.4235], ["O", 0.5906, 0.1085, 0.567], ["O", 0.2681, 0.5128, 0.505], ["Si", 0.3252, 0.0906, 0.8443], ["O", 0.2407, 0.0266, 0.5828], ["O", 0.7546, 0.5412, 0.9595], ["O", 0.3122, 0.2725, 0.6859]]}, "structure_after_r2scan": {"lattice_angstrom": [[8.708, 4.354, 0.0], [-4.354, 8.708, 0.0], [0.0, 0.0, 32.65]], "sites_fractional": [["Si", 0.9776, 0.9778, 0.402], ["Si", 0.328, 0.1226, 0.4023], ["Si", 0.2057, 0.4039, 0.3969], ["Si", 0.4936, 0.4997, 0.3972], ["Si", 0.419, 0.8075, 0.4014], ["Si", 0.6967, 0.8991, 0.3951], ["Si", 0.6138, 0.2055, 0.3971], ["Si", 0.9121, 0.2925, 0.4043], ["Si", 0.7734, 0.5905, 0.3951], ["Si", 0.0646, 0.6813, 0.4021], ["C", 0.2568, 0.2524, 0.3658], ["C", 0.3489, 0.9559, 0.3706], ["C", 0.4468, 0.6544, 0.3665], ["C", 0.552, 0.3519, 0.3652], ["C", 0.6535, 0.053, 0.3645], ["C", 0.7434, 0.7466, 0.3637], ["C", 0.8488, 0.4427, 0.3672], ["C", 0.9568, 0.1422, 0.3699], ["C", 0.0439, 0.8388, 0.3689], ["C", 0.1466, 0.5543, 0.3668], ["Si", 0.1034, 0.1974, 0.3346], ["Si", 0.1989, 0.8992, 0.3358], ["Si", 0.2971, 0.604, 0.3336], ["Si", 0.4026, 0.301, 0.3323], ["Si", 0.4993, 0.0022, 0.3334], ["Si", 0.595, 0.6994, 0.3318], ["Si", 0.7014, 0.3989, 0.3327], ["Si", 0.805, 0.1006, 0.3333], ["Si", 0.8969, 0.7963, 0.3325], ["Si", 0.9971, 0.4983, 0.3335], ["C", 0.15, 0.05, 0.3001], ["C", 0.45, 0.15, 0.3001], ["C", 0.35, 0.45, 0.3001], ["C", 0.65, 0.55, 0.3001], ["C", 0.55, 0.85, 0.3001], ["C", 0.85, 0.95, 0.3001], ["C", 0.75, 0.25, 0.3001], ["C", 0.05, 0.35, 0.3001], ["C", 0.95, 0.65, 0.3001], ["C", 0.25, 0.75, 0.3001], ["Si", 0.0, 0.0, 0.2667], ["Si", 0.3, 0.1, 0.2667], ["Si", 0.2, 0.4, 0.2667], ["Si", 0.5, 0.5, 0.2667], ["Si", 0.4, 0.8, 0.2667], ["Si", 0.7, 0.9, 0.2667], ["Si", 0.6, 0.2, 0.2667], ["Si", 0.9, 0.3, 0.2667], ["Si", 0.8, 0.6, 0.2667], ["Si", 0.1, 0.7, 0.2667], ["C", 0.25, 0.25, 0.2334], ["C", 0.35, 0.95, 0.2334], ["C", 0.45, 0.65, 0.2334], ["C", 0.55, 0.35, 0.2334], ["C", 0.65, 0.05, 0.2334], ["C", 0.75, 0.75, 0.2334], ["C", 0.85, 0.45, 0.2334], ["C", 0.95, 0.15, 0.2334], ["C", 0.05, 0.85, 0.2334], ["C", 0.15, 0.55, 0.2334], ["Si", 0.1, 0.2, 0.2], ["Si", 0.2, 0.9, 0.2], ["Si", 0.3, 0.6, 0.2], ["Si", 0.4, 0.3, 0.2], ["Si", 0.5, 1.0, 0.2], ["Si", 0.6, 0.7, 0.2], ["Si", 0.7, 0.4, 0.2], ["Si", 0.8, 0.1, 0.2], ["Si", 0.9, 0.8, 0.2], ["Si", 1.0, 0.5, 0.2], ["C", 0.15, 0.05, 0.1667], ["C", 0.45, 0.15, 0.1667], ["C", 0.35, 0.45, 0.1667], ["C", 0.65, 0.55, 0.1667], ["C", 0.55, 0.85, 0.1667], ["C", 0.85, 0.95, 0.1667], ["C", 0.75, 0.25, 0.1667], ["C", 0.05, 0.35, 0.1667], ["C", 0.95, 0.65, 0.1667], ["C", 0.25, 0.75, 0.1667], ["Si", 0.0, 0.0, 0.1334], ["Si", 0.3, 0.1, 0.1334], ["Si", 0.2, 0.4, 0.1334], ["Si", 0.5, 0.5, 0.1334], ["Si", 0.4, 0.8, 0.1334], ["Si", 0.7, 0.9, 0.1334], ["Si", 0.6, 0.2, 0.1334], ["Si", 0.9, 0.3, 0.1334], ["Si", 0.8, 0.6, 0.1334], ["Si", 0.1, 0.7, 0.1334], ["C", 0.25, 0.25, 0.1], ["C", 0.35, 0.95, 0.1], ["C", 0.45, 0.65, 0.1], ["C", 0.55, 0.35, 0.1], ["C", 0.65, 0.05, 0.1], ["C", 0.75, 0.75, 0.1], ["C", 0.85, 0.45, 0.1], ["C", 0.95, 0.15, 0.1], ["C", 0.05, 0.85, 0.1], ["C", 0.15, 0.55, 0.1], ["Si", 0.0992, 0.2006, 0.0672], ["Si", 0.2043, 0.9013, 0.0661], ["Si", 0.3018, 0.6012, 0.067], ["Si", 0.3986, 0.2984, 0.0669], ["Si", 0.4955, 0.9995, 0.066], ["Si", 0.6001, 0.7003, 0.0677], ["Si", 0.7046, 0.401, 0.0658], ["Si", 0.8015, 0.1025, 0.0669], ["Si", 0.8984, 0.7999, 0.0672], ["Si", 0.9954, 0.4992, 0.0658], ["C", 0.1506, 0.0517, 0.0343], ["C", 0.4433, 0.1484, 0.0311], ["C", 0.3511, 0.45, 0.0352], ["C", 0.6515, 0.5524, 0.034], ["C", 0.5496, 0.8489, 0.0344], ["C", 0.8497, 0.9511, 0.0355], ["C", 0.7563, 0.2522, 0.031], ["C", 0.0475, 0.3493, 0.0329], ["C", 0.9444, 0.6499, 0.032], ["C", 0.257, 0.7518, 0.0317], ["Si", 0.0032, 0.9869, 0.0034], ["Si", 0.2795, 0.126, 0.9977], ["Si", 0.1983, 0.4125, 0.0033], ["Si", 0.5046, 0.4872, 0.0028], ["Si", 0.4205, 0.7729, 0.9986], ["Si", 0.6959, 0.9157, 0.0033], ["Si", 0.5997, 0.2009, 0.0015], ["Si", 0.9172, 0.273, 0.996], ["Si", 0.7823, 0.6316, 0.9989], ["Si", 0.1005, 0.7008, 0.0025], ["O", 0.1778, 0.0276, 0.6673], ["O", 0.0945, 0.7082, 0.8409], ["O", 0.0058, 0.9407, 0.802], ["Ti", 0.9365, 0.605, 0.485], ["O", 0.4766, 0.765, 0.7814], ["O", 0.7161, 0.8276, 0.5741], ["O", 0.332, 0.7694, 0.4412], ["O", 0.4393, 0.8646, 0.9576], ["O", 0.9084, 0.0617, 0.5997], ["O", 0.4345, 0.5487, 0.7251], ["O", 0.3427, 0.0307, 0.7388], ["Ti", 0.5015, 0.403, 0.6959], ["O", 0.0884, 0.8493, 0.5983], ["O", 0.5339, 0.6651, 0.5363], ["Ti", 0.3264, 0.6011, 0.767], ["O", 0.2556, 0.0028, 0.8259], ["Si", 0.0618, 0.403, 0.7323], ["Si", 0.3777, 0.4215, 0.8547], ["O", 0.4789, 0.1582, 0.4224], ["O", 0.7355, 0.6911, 0.7385], ["O", 0.418, 0.1088, 0.519], ["O", 0.9185, 0.4072, 0.7578], ["Si", 0.0763, 0.7895, 0.7983], ["O", 0.2374, 0.151, 0.4432], ["Ti", 0.7648, 0.3087, 0.7665], ["Ti", 0.9281, 0.2519, 0.5987], ["O", 0.013, 0.5764, 0.6159], ["O", 0.9954, 0.5856, 0.9126], ["O", 0.9717, 0.7024, 0.7698], ["Ti", 0.1165, 0.6809, 0.5811], ["O", 0.3766, 0.4952, 0.8097], ["O", 0.7519, 0.2526, 0.4237], ["Ti", 0.8235, 0.2474, 0.4985], ["O", 0.74, 0.8943, 0.7995], ["O", 0.1207, 0.247, 0.7311], ["Ti", 0.4103, 0.5322, 0.5497], ["O", 0.348, 0.2572, 0.852], ["O", 0.6852, 0.3588, 0.8136], ["O", 0.8285, 0.9406, 0.4222], ["Ti", 0.1226, 0.0348, 0.6152], ["O", 0.2896, 0.8606, 0.5215], ["Si", 0.1035, 0.1001, 0.4678], ["O", 0.7867, 0.3333, 0.6259], ["Ti", 0.7603, 0.0076, 0.5654], ["O", 0.9743, 0.7145, 0.689], ["O", 0.7882, 0.5693, 0.6599], ["O", 0.6498, 0.0572, 0.9783], ["Si", 0.7053, 0.4775, 0.627], ["O", 0.1088, 0.6637, 0.4505], ["O", 0.1734, 0.5076, 0.7519], ["O", 0.9285, 0.3503, 0.9518], ["O", 0.5291, 0.4455, 0.874], ["O", 0.2349, 0.8057, 0.9097], ["Si", 0.2874, 0.0216, 0.535], ["O", 0.9094, 0.2922, 0.5455], ["O", 0.7432, 0.7811, 0.9781], ["Ti", 0.6601, 0.7334, 0.7885], ["O", 0.06, 0.3683, 0.4191], ["O", 0.4566, 0.3507, 0.5574], ["O", 0.0491, 0.8436, 0.9792], ["O", 0.6357, 0.5475, 0.4217], ["O", 0.5514, 0.3452, 0.9781], ["Si", 0.3304, 0.9305, 0.9262], ["Si", 0.8757, 0.4783, 0.9247], ["Si", 0.9538, 0.576, 0.6622], ["O", 0.6382, 0.2691, 0.5041], ["O", 0.0735, 0.9586, 0.443], ["O", 0.9647, 0.1882, 0.4597], ["O", 0.7961, 0.4326, 0.8839], ["O", 0.8801, 0.9211, 0.7311], ["O", 0.9573, 0.1206, 0.9774], ["O", 0.2647, 0.5031, 0.8821], ["Si", 0.6897, 0.6821, 0.5515], ["O", 0.689, 0.6183, 0.8316], ["Si", 0.53, 0.2149, 0.5386], ["O", 0.0758, 0.6582, 0.5251], ["Si", 0.8647, 0.9801, 0.7778], ["O", 0.0261, 0.4489, 0.6856], ["O", 0.7946, 0.6789, 0.5127], ["Ti", 0.2504, 0.1448, 0.7051], ["O", 0.7081, 0.552, 0.5826], ["O", 0.8113, 0.0556, 0.516], ["O", 0.5652, 0.8554, 0.4218], ["O", 0.1442, 0.084, 0.5151], ["Si", 0.6759, 0.4662, 0.8514], ["Si", 0.8883, 0.7543, 0.7295], ["O", 0.4572, 0.6227, 0.9776], ["O", 0.4932, 0.0515, 0.8139], ["Ti", 0.1519, 0.6497, 0.8897], ["O", 0.8859, 0.4369, 0.4816], ["O", 0.2538, 0.0369, 0.9564], ["O", 0.227, 0.783, 0.776], ["O", 0.4063, 0.0217, 0.8918], ["O", 0.099, 0.2305, 0.6151], ["O", 0.1527, 0.5567, 0.9791], ["O", 0.8302, 0.1392, 0.7757], ["O", 0.5513, 0.459, 0.6446], ["O", 0.6435, 0.3306, 0.7243], ["O", 0.2898, 0.6116, 0.585], ["Ti", 0.2483, 0.7135, 0.4884], ["Ti", 0.3729, 0.9368, 0.7849], ["O", 0.2442, 0.2779, 0.9774], ["O", 0.3501, 0.4515, 0.4206], ["O", 0.9015, 0.6462, 0.4234], ["O", 0.6171, 0.1257, 0.5726], ["O", 0.3194, 0.5493, 0.5023], ["Si", 0.3768, 0.0935, 0.8478], ["O", 0.2765, 0.0396, 0.5838], ["O", 0.7717, 0.5463, 0.9569], ["O", 0.3735, 0.2712, 0.6883]]}, "definitions": "The barrier for holes is the channel's valence edge less the insulator's, and that for electrons is the insulator's conduction edge less the channel's. By our own rule, the glass's valence edge passes over one filled level for every 20 anions, which in oxides usually puts it 0.2 to 0.7 eV under the highest, and with nitrogen can put it further. Its conduction edge passes over up to as many empty levels that are spread over fewer than ten atoms.", "run_times": ["r²SCAN and HSE06 on the channel's crystal in our DFT code (8 atoms): 9 s on 16 vCPUs (AMD EPYC).", "melt, quench and vibrations of the glass with PET-MAD, 6 runs (108 atoms): 1,523 to 1,794 s each on 4 vCPUs (AMD EPYC).", "r²SCAN relaxation of the glass in our DFT code, 6 runs (108 atoms): 120 to 545 s each on 16 vCPUs (AMD EPYC, Intel Xeon).", "levels of the glass in our DFT code, once with HSE06 and twice with dielectric-dependent PBE0, 6 runs (108 atoms): 301 to 599 s each on 16 vCPUs (AMD EPYC, Intel Xeon).", "melt and quench of the insulator on the channel with PET-MAD, 10 runs (240 atoms): 1,081 to 1,509 s each on 16 vCPUs (AMD EPYC).", "r²SCAN relaxation of the stack in our DFT code, 10 runs (240 atoms): 93 to 221 s each on 16 vCPUs (AMD EPYC, Intel Xeon)."]}